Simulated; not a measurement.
{"formula": "Zn2Cr3O8", "space_group": "P-1", "property": "relaxed structure and formation energy", "method": {"name": "r²SCAN+U (U = 1 eV on Cr)", "program": "dft", "known_error": "On oxides and halides with a U in our tests, it missed measured formation enthalpies by 0.03 eV per atom and volumes by 1% on average. Its competing phases and elements may have used any of our builds. Put on one zero, their energies agreed within 0.13 meV per atom in nine of ten, but about one magnetic run in fifty ended in another state."}, "notes": ["A learned potential took the relaxation's first steps, and DFT finished it. No distortion of lower symmetry was looked for, except any that an order of spins or orbitals brings, so the crystal may be unstable against one.", "The hull is built from a list of measured and predicted phases of these elements, in the same method. Most of those were relaxed by a learned potential and then loosely by DFT, which in a few left the potential's cell as it was.", "The energies of the metals with a U, and of O₂, F₂ and Cl₂, each have a shift that is fitted to measured formation enthalpies.", "A label such as Cr1 counts that element's sites, in the structure's order.", "The formation energy is relative to hcp Zn, Cr's fitted energy and O₂'s fitted energy.", "r²SCAN+U can choose the wrong magnetic order, or give one to a crystal that really has none.", "With a U, an order of the d orbitals can distort a crystal far more than it really does."], "caution": "Some of these results are doubtful; see the notes after them.", "values": {"formation_energy_eV_per_atom": -1.921, "energy_above_hull_meV_per_atom": 81, "band_gap_eV": 0.48, "gap_is_direct": false, "least_direct_gap_eV": 0.59, "density_g_per_cm3": 5.01, "volume_Å3_per_atom": 10.57, "magnetic_order": "ferromagnetic", "kind_of_order_is_decided_in_this_method": true, "net_moment_μB_per_formula_unit": 6.0, "dimensions_of_bonding": 3, "is_polar": false, "nearest_neighbours_Å": {"Cr–O": 1.8, "Zn–O": 1.93}, "neighbours": {"Zn": "4 O at 1.93 to 2.00 Å [ZnO₄ tetrahedron, angles 103 to 118°]", "Cr1 and Cr2": "6 O at 1.80 to 2.05 Å [CrO₆ octahedron, uneven bonds, angles 79 to 98°]", "O1, O3 and O4": "2 Cr at 1.80 to 1.94 Å and 1 Zn at 1.95 to 2.00 Å", "O2": "1 Zn at 1.93 Å and 3 Cr (1 at 1.96, 1 at 2.00 and 1 at 2.05 Å)"}, "shortest_distances_of_other_pairs_Å": {"Cr–Cr": 2.78, "Zn–Cr": 3.28, "Zn–Zn": 3.55}, "lowest_mixture_of_other_formulas": [{"formula": "ZnCr2O4", "space_group": "Fd-3m", "share_of_atoms": 0.538, "formation_energy_eV_per_atom": -2.261, "structure_is_from": "the Materials Project"}, {"formula": "ZnCrO4", "space_group": "Cmcm", "share_of_atoms": 0.462, "formation_energy_eV_per_atom": -1.701, "structure_is_from": "the Materials Project"}], "energy_above_that_mixture_meV_per_atom": 81}, "structure": {"cell": {"a": 4.978, "b": 5.828, "c": 5.841, "alpha": 60.27, "beta": 71.6, "gamma": 89.42}, "sites": [["Zn", "2i", 0.1471, 0.6863, 0.6256], ["Cr", "1a", 0, 0, 0], ["Cr", "2i", 0.4874, 0.2597, 0.0039], ["O", "2i", 0.2451, 0.8626, 0.8047], ["O", "2i", 0.2544, 0.8916, 0.2193], ["O", "2i", 0.2638, 0.335, 0.7864], ["O", "2i", 0.2831, 0.3824, 0.2215]], "relaxed_in": "r²SCAN+U (U = 1 eV on Cr)", "before_relaxation": {"source": "a calculated one from the Alexandria database", "space_group": "C2/m", "cell": {"a": 10.274, "b": 5.931, "c": 5.076, "beta": 110.54}, "sites": [["Zn", "4i", 0.3149, 0, 0.8657], ["Cr", "2a", 0, 0, 0], ["Cr", "4h", 0, 0.2596, 0.5], ["O", "4i", 0.1097, 0, 0.7427], ["O", "4i", 0.3876, 0, 0.286], ["O", "8j", 0.101, 0.2345, 0.2494]]}}, "notes_on_the_results": {"notes": ["The crystal's relaxation began in space group C2/m with 13 atoms in the primitive cell, and didn't keep that symmetry.", "Through its 4 O, Zn shares corners with 9 Cr. Through its 6 O, each Cr shares edges with 4 Cr, and corners with 6 Zn.", "Another structure of this formula, one from the Materials Project in space group P6_3mc, lies 10 meV per atom below the crystal. That structure has a formation energy of −1.932 eV per atom and 10.4 Å³ per atom, and is listed with 26 atoms in its primitive cell. On its own mesh of k-points, that structure's gap is 0.5 eV in r²SCAN+U (a full calculation may find another magnetic order, and a gap that differs by about 1 eV).", "Occupations of the d shells' natural orbitals, out of 1 for each spin, with U = 1 eV on Cr: Cr1, majority 0.98, 0.97, 0.46, 0.43, 0.34 and minority 0.32, 0.30, 0.18, 0.12, 0.11; Cr2, majority 0.98, 0.95, 0.45, 0.43, 0.36 and minority 0.32, 0.30, 0.19, 0.13, 0.12.", "The electrons with a U may settle in several states, and this is the lowest that a search found in this cell. The orbitals with a U have less symmetry than the starting structure, and the atoms were free to follow.", "The band gap is indirect, from the zone-boundary point k = (0.5, 0, 0.5) to a point near k = (−0.33, 0.26, 0.04). Both edges of the gap belong to the majority spin. The least direct gap within one spin lies at a point near k = (0.42, −0.04, 0.3). Here k is in the reciprocal axes of the conventional cell.", "In our tests on oxides of tetravalent or pentavalent Cr, so narrow a gap in r²SCAN with a U was typically a quarter of HSE06's. So it may be several times too narrow, though the only one that we could set against measurement was too wide."]}, "run_times": {"relaxation_and_ground_state": ["The learned potential PET-OMat, first guess at the structure, which DFT may not use (13 atoms): 8 s on 4 vCPUs (AMD EPYC).", "r²SCAN+U single point, 15 runs (13 atoms): from 12 s (48 k-points, spin-polarised, light settings) to 27 s (72 k-points, spin-polarised) on 4 vCPUs (AMD EPYC), summing to 4.9 min.", "r²SCAN+U single point, 33 runs (spin-polarised): from 10 s (13 atoms, 150 k-points, light settings) to 34 s (26 atoms, 192 k-points) on 16 vCPUs, summing to 8.4 min.", "r²SCAN+U search for the lowest filling of the orbitals, 3 runs (13 atoms, spin-polarised, light settings): from 14 s (3×3×3 k-mesh) to 1.9 min (24 k-points) on 4 vCPUs (AMD EPYC), summing to 2.6 min.", "r²SCAN+U relaxation, 7 runs (spin-polarised): from 25 s (13 atoms, 150 k-points, 6 steps) to 59 s (26 atoms, 192 k-points, 3 steps) on 16 vCPUs (AMD EPYC), summing to 4.9 min.", "r²SCAN+U single point with band energies, 2 runs (13 atoms, 384 k-points, spin-polarised): 26 s (bands at 84 k-points) and 37 s (bands at 505 k-points) on 16 vCPUs (AMD EPYC).", "Together these used 4.3 vCPU-hours."]}}